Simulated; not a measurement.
{"formula": "Zn3Fe8GaO16", "space_group": "Pm", "property": "a calculation that gave no result", "of": {"calculation": "the phonons' Boltzmann equation", "settings": {"functional": "r2SCAN+U", "temperature": 300, "grain": 100}}, "method": {"name": "the phonons' Boltzmann equation, for the crystal as relaxed in r²SCAN+U (U = 2.5 eV on Fe)", "program": "dft"}, "notes": ["The remaining notes are on the crystal's structure and ground state.", "In our tests on oxides, the gap in r²SCAN with a U missed measured ones by 0.5 eV on average, and was about as often too wide as too narrow.", "r²SCAN+U can choose the wrong magnetic order, or give one to a crystal that really has none.", "With a U, an order of the d orbitals can distort a crystal far more than it really does."], "caution": "Some of these results are doubtful; see the notes after them.", "structure": {"cell": {"a": 5.955, "b": 5.998, "c": 8.425, "beta": 90.21}, "sites": [["Zn", "1a", 0, 0, 0], ["Zn", "1a", 0.4977, 0, 0.2443], ["Zn", "1b", 0.5027, 0.5, 0.4988], ["Fe", "1a", 0.2481, 0, 0.6207], ["Fe", "1a", 0.7437, 0, 0.6229], ["Fe", "1b", 0.2484, 0.5, 0.1243], ["Fe", "1b", 0.7488, 0.5, 0.1239], ["Fe", "2c", 0.4961, 0.2459, 0.8681], ["Fe", "2c", 0.9999, 0.2495, 0.3734], ["Ga", "1b", 0.9927, 0.5, 0.7452], ["O", "1a", 0.2254, 0, 0.3779], ["O", "1a", 0.269, 0, 0.8673], ["O", "1a", 0.729, 0, 0.8647], ["O", "1a", 0.7693, 0, 0.3834], ["O", "1b", 0.2308, 0.5, 0.3627], ["O", "1b", 0.2541, 0.5, 0.8748], ["O", "1b", 0.7383, 0.5, 0.8786], ["O", "1b", 0.7687, 0.5, 0.3598], ["O", "2c", 0.4978, 0.2729, 0.1078], ["O", "2c", 0.5082, 0.238, 0.6347], ["O", "2c", 0.9877, 0.2476, 0.6166], ["O", "2c", 0.9986, 0.2709, 0.1321]], "relaxed_in": "r²SCAN+U (U = 2.5 eV on Fe)", "starting_structure": "a guess, made by putting other elements into another crystal's structure, and relaxing or resizing it with learned potentials"}, "ground_state": {"method": "r²SCAN+U", "program": "dft", "energy_above_hull_meV_per_atom": 16, "magnetic_order": "ferrimagnetic"}, "notes_on_the_results": {"notes": ["Those differ slightly, which adds to the error of any difference between the runs, and can by itself fail a check.", "The conductivity isn't settled, since the calculation of too many of the first displaced supercells failed.", "The remaining notes are on the crystal's structure and ground state.", "The crystal's relaxation began in space group P-4m2 with 28 atoms in the primitive cell, and didn't keep that symmetry.", "Against the structure on which the magnetic orders were first compared, the lowest one's relaxation shifts atoms by up to 0.07 Å."]}, "run_times": {"this_calculation": ["Drawing of randomly displaced supercells: 12 s on 4 vCPUs (Intel Xeon).", "r²SCAN+U single point, with its SCF unconverged, 3 runs (spin-polarised): from 80 min (168 atoms, 12 k-points) to 3.4 h (280 atoms, 2×2×2 k-mesh) on 32 vCPUs, summing to 7.7 h.", "r²SCAN+U single point, out of memory, 2 runs (spin-polarised): 15 s (168 atoms, 12 k-points) and 84 s (280 atoms, 2×2×2 k-mesh) on 32 vCPUs (Intel Xeon).", "r²SCAN+U single point (280 atoms, 2×2×2 k-mesh, spin-polarised): 6.2 h on 32 vCPUs (Intel Xeon).", "r²SCAN+U single point (280 atoms, 2×2×2 k-mesh, spin-polarised): 26 min on 32 vCPUs (Intel Xeon).", "r²SCAN+U single point (168 atoms, 12 k-points, spin-polarised): 10 min on 16 vCPUs (AMD EPYC).", "Together these used 460 vCPU-hours."]}}